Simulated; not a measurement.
{"formula": "SrIrO4", "space_group": "C2/c", "property": "pair of antisites", "of": {"defect": "Ir and Sr on each other's sites", "charge": 0}, "method": {"name": "r²SCAN supercell, relaxed in a fixed cell", "program": "dft", "known_error": "It wasn't checked against measurement; in our tests larger cells changed it by up to 0.52 eV, and may change it by more where the two atoms aren't neighbours or leave their sites."}, "notes": ["Only the neutral defect was calculated, though in a crystal with a gap a charged one may cost less.", "The values leave out spin–orbit coupling.", "The remaining notes are on the crystal's structure and ground state.", "The magnetic orders were compared without spin–orbit coupling, which is strong on Ir, and can change which is lowest.", "r²SCAN can choose the wrong magnetic order, or give one to a crystal that really has none."], "caution": "Some of these results are doubtful; see the notes after them.", "values": {"energy_to_exchange_two_nearby_atoms_eV": null}, "structure": {"cell": {"a": 5.438, "b": 13.1, "c": 5.071, "beta": 91.57}, "sites": [["Sr", "4e", 0, 0.1659, 0.25], ["Ir", "4e", 0, 0.4326, 0.25], ["O", "8f", 0.1864, 0.4551, 0.5762], ["O", "8f", 0.2239, 0.3346, 0.1533]], "relaxed_in": "r²SCAN", "starting_structure": "a calculated one from the Alexandria database"}, "ground_state": {"method": "r²SCAN", "program": "dft", "energy_above_hull_meV_per_atom": 22, "magnetic_order": "antiferromagnetic"}, "notes_on_the_results": {"notes": ["Its energy isn't settled. Of the 18 atoms over 5.0 Å away, it moves 2 by more than the 0.5 Å that is allowed. The largest such move is O's 0.55 Å, so the supercell may be too small for it, or the crystal unstable. In a supercell of 72 atoms that repeats every 10.5 Å, the calculation gave 3.48 eV for the exchange of Ir–Sr (3.49 Å). A lone swap's energy in this crystal may be very different, so nothing here counts as a value. A learned potential (PET-OMat) gave DFT its first guess.", "The remaining notes are on the crystal's structure and ground state.", "Another structure of this formula, one built by analogy with a form of SrUO₄, in space group Pbcm, lies 9 meV per atom below the crystal.", "Without a U, the gap in r²SCAN of a compound with moments on an open d shell can be several times too narrow."]}, "run_times": {"this_property": ["The learned potential PET-OMat, relaxations of a supercell with an antisite pair (72 atoms, 3 defect positions): 85 s on 16 vCPUs (Intel Xeon).", "r²SCAN relaxation in a fixed cell, 2 runs (72 atoms, 12 k-points, spin-polarised): 96 s (6 steps) and 2.1 min (8 steps) on 16 vCPUs (AMD EPYC).", "r²SCAN single point, 4 runs (spin-polarised): from 25 s (12 atoms, 216 k-points) to 2.2 min (72 atoms, 36 k-points) on 16 vCPUs (AMD EPYC), summing to 4.9 min.", "r²SCAN single point (12 atoms, 72 k-points, spin-polarised): 34 s on 4 vCPUs (AMD EPYC).", "Together these used 2.7 vCPU-hours.", "Its runs, timed or not, include those on the perfect crystal."]}}